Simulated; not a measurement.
{"formula": "Sr(SeH)Br", "space_group": "C2/m", "property": "refractive index and optical absorption", "method": {"name": "r²SCAN+rVV10 by independent particles, moved to HSE06's gap, without excitons, local fields, phonons or spin–orbit coupling", "program": "dft", "known_error": "In our tests on 54 crystals with direct gaps over 1.2 eV, it missed the refractive index measured below the gap by 3% on average, while Abbe numbers were about a quarter too high, and absorption near the edge was often only half the measured."}, "notes": ["Local fields would lower the index and the absorption most for light polarised perpendicular to its layers. In our tests on four layered semiconductors, that index less the one within the layers was 0.2 to 0.6 too high, so a large birefringence may be half the real one, and a small one many times too small or of the wrong sign.", "The remaining notes are on the crystal's structure and ground state.", "The gap in r²SCAN+rVV10 is typically 20 to 30% too narrow, by our tests."], "structure": {"cell": {"a": 12.453, "b": 4.657, "c": 8.247, "beta": 102.64}, "sites": [["Sr", "4i", 0.2307, 0, 0.2333], ["H", "4i", 0.485, 0, 0.641], ["Se", "4i", 0.3649, 0, 0.601], ["Br", "4i", 0.1268, 0, 0.8619]], "relaxed_in": "r²SCAN+rVV10", "starting_structure": "a calculated one, made by putting other elements into a structure from the Materials Project or the Crystallography Open Database and relaxing it with the learned potential PET-OMat"}, "values": {"refractive_index_at_long_wavelengths": 1.82, "electronic_permittivity": 3.3, "refractive_index_at_589_nm": 1.86, "refractive_index_at_589_nm_by_polarisation": {"along b": 1.85, "at 34° from a": 1.86, "at 21° from c": 1.88}, "birefringence_at_long_wavelengths": 0.019, "birefringence_at_589_nm": 0.021, "abbe_number": 25, "onset_of_direct_absorption_at_1_per_μm_eV": 4.5, "onset_above_band_gap_eV": 0.2, "onset_of_direct_absorption_at_10_per_μm_eV": 5.07, "direct_absorption_at_589_nm_per_μm": 0, "efficiency_of_an_ideal_solar_cell_0.5_μm_thick_by_direct_absorption_percent": 0.0}, "ground_state": {"method": "r²SCAN+rVV10", "program": "dft", "energy_above_hull_meV_per_atom": 67, "magnetic_order": "none"}, "notes_on_the_results": {"notes": ["Every transition is moved up by 0.55 eV, which makes the least direct gap 4.33 eV, as in HSE06. The band gap in HSE06 is 4.30 eV, and without phonons nothing is absorbed between the two.", "The transition across r²SCAN+rVV10's least direct gap, at Γ, is allowed: its Kane energy 2|p|²/m is 1.60 eV, as a mean over polarisations.", "Some polarisation reaches 1 per μm at 4.35 eV, and at 4.77 eV all of them do, a spread of 0.41 eV. The first polarisation lies along b and the last at 50° from c, 90° apart.", "Up to 11 eV, the mean ε₂, smoothed by 0.1 eV, has peaks of 3.5 at 6.4 eV and 5.0 at 8.0 eV.", "The onsets share the error of HSE06's gap. In our tests on crystals other than halides to which it gave 4 to 6 eV, HSE06 missed 14 measured band gaps by 0.4 eV on average, nearly always too narrow, and 28 edges of absorption by as much, either way."]}, "run_times": {"this_property": ["HSE06 single point with band energies (8 atoms, 30 k-points, bands at 5 k-points): 18 s on 16 vCPUs (Intel Xeon).", "r²SCAN+rVV10 single point with independent-particle optics (8 atoms, 72 k-points, 36-point k-mesh for the optics, 86 bands, k·p interpolation between the k-points): 45 s on 4 vCPUs (Intel Xeon).", "r²SCAN+rVV10 single point with independent-particle optics (8 atoms, 72 k-points, 1 k-point for the optics, 31 empty bands): 36 s on 4 vCPUs (Intel Xeon).", "Together these used 10 vCPU-minutes."]}}